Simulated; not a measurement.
{"formula": "P5N5Br10", "space_group": "P-1", "property": "electric field gradients and quadrupole couplings", "method": {"name": "r²SCAN+rVV10", "program": "dft", "known_error": "In our tests on 74 crystals, 83 quadrupole couplings of various elements lay typically 10% from the measured ones, and within 25% four times in five, though small ones can be far off."}, "notes": ["The gradients are for atoms at rest. Vzz is the tensor's principal value of largest size. A coupling is the size of eQVzz/h, for the isotope's tabulated quadrupole moment Q (Stone, IAEA, INDC(NDS)-0833, 2021). A site's number counts its element's sites in the structure's order.", "The remaining notes are on the crystal's structure and ground state.", "In a crystal of molecules, the gap in r²SCAN+rVV10 was typically 35 to 45% narrower than by G₀W₀ in our tests."], "caution": "Some of these results are doubtful; see the notes after them.", "values": {"sites": {"P1": {"Vzz_1e21_V_per_m2": -5.26, "asymmetry": 0.74}, "P2": {"Vzz_1e21_V_per_m2": 5.11, "asymmetry": 0.95}, "P3": {"Vzz_1e21_V_per_m2": -5.34, "asymmetry": 0.76}, "P4": {"Vzz_1e21_V_per_m2": 5.04, "asymmetry": 0.92}, "P5": {"Vzz_1e21_V_per_m2": -6.78, "asymmetry": 0.7}, "N1": {"Vzz_1e21_V_per_m2": 6.36, "asymmetry": 0.38, "isotope": "14N", "quadrupole_coupling_size_MHz": 3.15, "highest_NQR_line_MHz": 2.66}, "N2": {"Vzz_1e21_V_per_m2": 6.11, "asymmetry": 0.34, "isotope": "14N", "quadrupole_coupling_size_MHz": 3.02, "highest_NQR_line_MHz": 2.52}, "N3": {"Vzz_1e21_V_per_m2": 6.14, "asymmetry": 0.45, "isotope": "14N", "quadrupole_coupling_size_MHz": 3.03, "highest_NQR_line_MHz": 2.61}, "N4": {"Vzz_1e21_V_per_m2": 6.29, "asymmetry": 0.39, "isotope": "14N", "quadrupole_coupling_size_MHz": 3.11, "highest_NQR_line_MHz": 2.63}, "N5": {"Vzz_1e21_V_per_m2": 6.38, "asymmetry": 0.43, "isotope": "14N", "quadrupole_coupling_size_MHz": 3.15, "highest_NQR_line_MHz": 2.7}, "Br1": {"Vzz_1e21_V_per_m2": 63.5, "asymmetry": 0.02, "Vzz_axis": "towards a neighbouring P", "isotope": "79Br", "quadrupole_coupling_size_MHz": 474, "highest_NQR_line_MHz": 237}, "Br2": {"Vzz_1e21_V_per_m2": 65.9, "asymmetry": 0.05, "Vzz_axis": "towards a neighbouring P", "isotope": "79Br", "quadrupole_coupling_size_MHz": 492, "highest_NQR_line_MHz": 246}, "Br3": {"Vzz_1e21_V_per_m2": 63.8, "asymmetry": 0.06, "Vzz_axis": "towards a neighbouring P", "isotope": "79Br", "quadrupole_coupling_size_MHz": 477, "highest_NQR_line_MHz": 238}, "Br4": {"Vzz_1e21_V_per_m2": 66.3, "asymmetry": 0.05, "Vzz_axis": "towards a neighbouring P", "isotope": "79Br", "quadrupole_coupling_size_MHz": 495, "highest_NQR_line_MHz": 248}, "Br5": {"Vzz_1e21_V_per_m2": 65.8, "asymmetry": 0.04, "Vzz_axis": "towards a neighbouring P", "isotope": "79Br", "quadrupole_coupling_size_MHz": 491, "highest_NQR_line_MHz": 246}, "Br6": {"Vzz_1e21_V_per_m2": 64.5, "asymmetry": 0.02, "Vzz_axis": "towards a neighbouring P", "isotope": "79Br", "quadrupole_coupling_size_MHz": 482, "highest_NQR_line_MHz": 241}, "Br7": {"Vzz_1e21_V_per_m2": 65.8, "asymmetry": 0.04, "Vzz_axis": "towards a neighbouring P", "isotope": "79Br", "quadrupole_coupling_size_MHz": 492, "highest_NQR_line_MHz": 246}, "Br8": {"Vzz_1e21_V_per_m2": 62.4, "asymmetry": 0.05, "Vzz_axis": "towards a neighbouring P", "isotope": "79Br", "quadrupole_coupling_size_MHz": 466, "highest_NQR_line_MHz": 233}, "Br9": {"Vzz_1e21_V_per_m2": 63.9, "asymmetry": 0.06, "Vzz_axis": "towards a neighbouring P", "isotope": "79Br", "quadrupole_coupling_size_MHz": 477, "highest_NQR_line_MHz": 238}, "Br10": {"Vzz_1e21_V_per_m2": 63.5, "asymmetry": 0.07, "Vzz_axis": "towards a neighbouring P", "isotope": "79Br", "quadrupole_coupling_size_MHz": 474, "highest_NQR_line_MHz": 237}}}, "structure": {"cell": {"a": 9.321, "b": 10.341, "c": 11.844, "alpha": 101.3, "beta": 112.89, "gamma": 93.16}, "sites": [["P", "2i", 0.1139, 0.3143, 0.406], ["P", "2i", 0.1459, 0.4785, 0.2457], ["P", "2i", 0.1914, 0.0411, 0.3362], ["P", "2i", 0.3075, 0.0069, 0.1405], ["P", "2i", 0.3327, 0.2945, 0.1684], ["N", "2i", 0.1487, 0.4494, 0.372], ["N", "2i", 0.1622, 0.1892, 0.3379], ["N", "2i", 0.1879, 0.3706, 0.154], ["N", "2i", 0.2853, 0.1429, 0.1002], ["N", "2i", 0.2983, 0.9896, 0.2667], ["Br", "2i", 0.0349, 0.0922, 0.7455], ["Br", "2i", 0.0867, 0.4809, 0.8712], ["Br", "2i", 0.1355, 0.723, 0.6312], ["Br", "2i", 0.1386, 0.8555, 0.9822], ["Br", "2i", 0.2331, 0.3534, 0.6112], ["Br", "2i", 0.297, 0.6696, 0.2993], ["Br", "2i", 0.3053, 0.009, 0.5252], ["Br", "2i", 0.4696, 0.3836, 0.0796], ["Br", "2i", 0.462, 0.0473, 0.8449], ["Br", "2i", 0.4939, 0.6678, 0.6334]], "relaxed_in": "r²SCAN+rVV10", "starting_structure": "a measured one from the Crystallography Open Database"}, "ground_state": {"method": "r²SCAN+rVV10", "program": "dft", "energy_above_hull_meV_per_atom": 0, "magnetic_order": "none"}, "notes_on_the_results": {"notes": ["By Löwdin's projections, Br2's p orbital along the axis of Vzz holds 1.33 electrons, and the two across it 1.93 each on average; Br4's p orbital along the axis of Vzz holds 1.32 electrons, and the two across it 1.93 each on average; Br7's p orbital along the axis of Vzz holds 1.32 electrons, and the two across it 1.93 each on average. These counts move charge from anions to cations, so they compare only between sites with like neighbours, and to about 0.03 electron. In our tests such counts followed large changes of a gradient, but not always those of about 10%.", "Where the asymmetry is near 1, Vzz's sign and axis say little."]}, "run_times": {"this_property": ["r²SCAN+rVV10 single point with electric field gradients (40 atoms, 48 k-points): 47 s on 16 vCPUs (Intel Xeon).", "r²SCAN+rVV10 single point (40 atoms, 48 k-points): 77 s on 16 vCPUs (Intel Xeon).", "Together these used 33 vCPU-minutes."]}}